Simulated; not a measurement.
{"formula": "HgCr2S4", "space_group": "Fd-3m", "property": "an insulator's band gap by Slater's half-occupation idea, a semilocal stand-in for GW", "method": {"name": "the DFT-1/2 method, starting from the crystal as relaxed in r²SCAN", "program": "VASP 6.6.1; Quantum ESPRESSO 7.5 for the free atoms' tabulated potentials", "run_in": "PBEsol-1/2", "in_general": "Ferreira, Marques and Teles's method (2008) adds to PBEsol the change in an atom's potential on losing half an electron, cut off to give the widest gap. It is self-consistent, without spin–orbit coupling. Against Tran and Blaha's measured gaps (2017), ours average 0.3 eV too wide for 32 semiconductors (at worst 1.0), and too narrow for five wide-gap oxides (0.5), seven wide-gap halides (1.0), and copper(I) oxide and halides (0.9). Quantum ESPRESSO's atomic code gives that change in the potential, and VASP the levels. Our own scripts trim the change, add it to the PAW data, choose the shells and radii, and find the band edges.", "caveats": ["The method is poor for magnets. In our tests the gaps of Fe₂O₃, MnO and NiO lay 0.6, 1.6 and 3.3 eV under the measured ones, Cr₂O₃'s wasn't widened, and CoO's and EuO's stayed closed. Both spins have the same correction here, but Doumont, Tran and Blaha (2019) did little better on the first five with one that depends on the spin. It can also err the other way: ferromagnetic GdN got a least direct gap of 1.9 eV, for a measured optical gap of 0.9 (Trodahl et al., 2007).", "Its base functional and its rule for d shells were kept here partly because the alternatives overshot measured gaps further, and this crystal may have been among those compared."]}, "notes": ["In plain PBEsol, the valence top's projection on the atoms' orbitals is 60% Cr d and 33% S p. Half an electron was taken from each of Cr 3d and S 3p.", "The method is poor for magnets. In our tests the gaps of Fe₂O₃, MnO and NiO lay 0.6, 1.6 and 3.3 eV under the measured ones, Cr₂O₃'s wasn't widened, and CoO's and EuO's stayed closed. Both spins have the same correction here, but Doumont, Tran and Blaha (2019) did little better on the first five with one that depends on the spin. It can also err the other way: ferromagnetic GdN got a least direct gap of 1.9 eV, for a measured optical gap of 0.9 (Trodahl et al., 2007)."], "caution": "Some of these results are doubtful; see the notes after them.", "structure": {"origin_choice": 2, "cell": {"a": 10.295}, "sites": [["Hg", "8a", 0.125, 0.125, 0.125], ["Cr", "16d", 0.5, 0.5, 0.5], ["S", "32e", 0.2658, 0.2658, 0.2658]], "relaxed_in": "r²SCAN", "starting_structure": "a calculated one from the Materials Project"}, "values": {"band_gap_in_PBEsol-1/2_in_eV": 0.71, "excess_of_the_least_direct_gap_over_the_band_gap_in_PBEsol-1/2_in_eV": 0.24}, "notes_on_the_results": {"notes": ["Band gap in PBEsol-1/2, by VASP, on the structure and in the magnetic order that r²SCAN gave: 0.71 eV, from the top of the valence bands at a point near k = (0.56, 0.56, 0) in the majority spin to the bottom of the conduction bands at Γ in the other. The least direct gap within one spin is 0.95 eV, at a point near k = (0.78, 0, 0). It began from free atoms with the ground state's moments, so a shell that has a choice of orbitals may have filled others than the ground state's. Here k is in the reciprocal axes of the conventional cell.", "The radii were scanned on a coarser k-mesh, where plain PBEsol gives no gap, and its bands overlap by at least 0.26 eV. With Cr 3d's potential cut off at 0.92, 1.08 and 1.26 Å, the gap is 0.71, 0.72 and 0.70 eV, against 0.42 without it, so 1.04 Å was taken, at the peak of a curve through those. With S 3p's potential cut off at 1.35, 1.58 and 1.84 Å, the gap is 0.61, 0.72 and 0.61 eV, against 0.00 without it, so 1.57 Å was taken, at the peak of a curve through those.", "With the correction, the projection is 59% Cr d and 33% S p at the valence top, and 54% Cr d and 30% Hg s at the conduction bottom. Both edges have much Cr d in them. The correction lowers all of a shell's orbitals alike, so the method is unreliable for such a gap.", "Band gap in r²SCAN itself, by our DFT code in the ground state: 0.42 eV, from the top of the valence bands at a point near k = (0.22, 0.22, 0) in the majority spin to the bottom of the conduction bands at Γ in the other.", "Moments within atomic spheres in PBEsol-1/2: Cr 2.88 μB (r²SCAN has 2.80)."], "on_the_method": {"caveats": ["The least direct gap within one spin is 0.95 eV, at a point near k = (0.78, 0, 0). It began from free atoms with the ground state's moments, so a shell that has a choice of orbitals may have filled others than the ground state's.", "With the correction, the projection is 59% Cr d and 33% S p at the valence top, and 54% Cr d and 30% Hg s at the conduction bottom. Both edges have much Cr d in them. The correction lowers all of a shell's orbitals alike, so the method is unreliable for such a gap."]}}, "run_times": {"this_calculation": ["VASP, PBEsol-1/2 ground state and band-edge search, with the coarser runs that choose the correction (14 atoms, 4×4×4 k-mesh, spin-polarised): 20 min on 16 vCPUs (AMD EPYC)."]}}